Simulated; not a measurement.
{"formula": "Ca4ZrTa3N8", "space_group": "R-3m", "property": "optical response and colour of a metal", "method": {"name": "r²SCAN", "program": "dft", "known_error": "In our tests on 21 metals, its reflectance near 633 nm missed the measured one by 4 percentage points in the median, but by 19 to 28 in copper, TiN and AuAl₂, and in an earlier test by 38 in VN."}, "notes": ["The spectrum is that of independent particles, without local fields or spin–orbit coupling. The free electrons' damping isn't calculated, but taken as 0.1 eV. The transitions between bands are smeared by 0.1 eV, and their lifetimes, which would smooth peaks and dips, are left out.", "A reflectance is a flat surface's at normal incidence, and the colour is that of its mirror reflection in daylight. They and ε are means over polarisations. The film is free-standing and has that mean ε, and the sunlight is AM1.5G. The sphere is far smaller than the wavelength, and a value for a range is a mean over photon energy. The dip is the lowest clear local minimum from 390 to 750 nm, and its place is only rough.", "The lowest plasmon is taken as the first energy at which ε₁ rises through zero with an ε₂ under 2, or under 5 if that zero is sharp. The strongest peak of energy loss can lie far higher."], "structure": {"cell": {"a": 6.397, "c": 16.653}, "sites": [["Ca", "3a", 0, 0, 0], ["Ca", "9e", 0.5, 0, 0], ["Zr", "3b", 0, 0, 0.5], ["Ta", "9d", 0.5, 0, 0.5], ["N", "6c", 0, 0, 0.2374], ["N", "18h", 0.1621, 0.8379, 0.0958]], "relaxed_in": "r²SCAN", "starting_structure": "a calculated one from the Alexandria database"}, "values": {"unscreened_plasma_energy_of_free_electrons_eV": 4.71, "least_unscreened_plasma_energy_over_polarisations_eV": 3.85, "polarisation_of_plasmon_and_onset": "across c", "lowest_plasmon_eV": 1.79, "interband_onset_eV": null, "width_of_clear_window_above_plasmon_eV": 0.0, "reflectance_percent": {"450 nm": 25, "550 nm": 16, "633 nm": 14, "650 nm": 13}, "permittivity_at_633_nm": {"ε1": 3.6, "ε2": 2.4}, "dip_in_reflectance": {"wavelength_nm": 660, "reflectance_percent": 13}, "interband_ε2": {"0.5 eV": 8.7, "0.75 eV": 2.7, "1 eV": 1.2, "1.25 eV": 0.87, "1.5 eV": 0.69, "2 eV": 2.5, "3 eV": 5.7, "5 eV": 2.7}, "colour_CIELAB": {"L*": 48, "a*": 4, "b*": -14, "C*": 15}, "sunlight_absorbed_by_an_opaque_piece_percent": 53, "daylight_through_a_10_nm_film_percent": 73, "width_of_hyperbolic_range_eV": 0.22, "absorption_of_a_small_sphere_in_water_um2_per_um3": {"400 to 700 nm": 10, "700 to 1350 nm": 26}, "mean_interband_ε2_from_800_to_2500_nm": 2.1}, "ground_state": {"method": "r²SCAN", "program": "dft", "energy_above_hull_meV_per_atom": 13, "magnetic_order": "none"}, "notes_on_the_results": {"notes": ["The free electrons' plasma energy is 4.71 eV (5.1 across c and 3.9 along c). The plasmon is given for light polarised across c, where the crystal conducts best. With the transitions between bands, the lowest plasmon lies at 1.79 eV, where that polarisation's ε₁ rises through zero and ε₂, with the free electrons' part, is 1.5. By axis, the lowest plasmons are: 1.79 eV across c and 1.41 eV along c.", "Up to 8 eV, the mean ε₂ of the transitions between bands has local peaks of 3.1 at 2.2 eV and 7.4 at 3.5 eV. For light polarised across c, the ε₂ of the transitions between bands is already over 1 at 0.3 eV, the lowest energy that is looked at, so no onset is given. But it falls under 1 higher up. Counting only energies below 5 eV, it stays there longest from 1.46 eV, and that stretch ends at 1.78 eV. It is over 1 at the plasmon, so no clear window, in which it would stay under 1, opens there.", "At 633 nm, by axis, ε is 1.6 + 1.7i across c and 7.7 + 3.6i along c. Depending on the polarisation, it reflects 9% across c and 25% along c, a contrast of 16 points.", "Between 0.5 and 5 eV, a small sphere of it in water absorbs with its most prominent peak at 1.56 eV, where its cross-section for each volume is 71 μm² per μm³ and ε is −3.4 + 1.6i for the polarisation that absorbs most. The sphere's plasmon needs ε₁ near −3.5 and a small ε₂.", "From 1.46 eV to 1.68 eV the crystal is hyperbolic: ε₁ is negative for one polarisation and positive for another, and in both larger in size than ε₂. The loss matters least at 1.51 eV, where ε is −4.3 + 1.7i across c and 1.5 + 0.57i along c. Its lower end is set by the positive ε₁, and just beyond it ε is 0.59 + 0.64i along c. Its upper end is set by the negative ε₁, and just beyond it ε is −1.4 + 1.4i across c."]}, "run_times": {"this_property": ["r²SCAN single point with independent-particle optics (16 atoms, 7×7×7 k-mesh, 170 bands, k·p interpolation between the k-points): 2.1 min on 4 vCPUs (AMD EPYC)."]}}